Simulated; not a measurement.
{"formula": "PbSnIBr3", "space_group": "Cmcm", "property": "relaxed structure and formation energy", "method": {"name": "r²SCAN+rVV10", "program": "dft", "known_error": "On layered crystals in our tests, it missed measured formation enthalpies by 0.08 eV per atom and volumes by 1.9% on average. Its competing phases and elements may have used any of our builds. Put on one zero, their energies agreed within 0.13 meV per atom in nine of ten, but about one magnetic run in fifty ended in another state."}, "notes": ["A learned potential took the relaxation's first steps, and DFT finished it. No distortion of lower symmetry was looked for, except any that an order of spins or orbitals brings, so the crystal may be unstable against one.", "The values with spin–orbit coupling rest on a further run, with no atom moved. All the others leave it out. In our tests on four compounds of Pb, formation energies lay 0.12 eV per atom below measured enthalpies on average without the coupling, and 0.03 below with it.", "The hull is built from a list of measured and predicted phases of these elements, in the same method. Most of those were relaxed by a learned potential and then loosely by DFT, which in a few left the potential's cell as it was.", "Without spin–orbit coupling, which lowers free atoms of Tl, Pb, Bi and Po, the cohesive energy is too high.", "A label such as Br1 counts that element's sites, in the structure's order.", "Our list of phases has no other structure of this formula, so none was compared.", "Without spin–orbit coupling, the gap in r²SCAN+rVV10 of a compound of Pb, Bi or Po can be far wider than the real one, as it is in PbTe and Bi₂Te₃.", "With spin–orbit coupling a gap in r²SCAN+rVV10 is usually too narrow, so it needn't be nearer the real one than the gap without."], "values": {"formation_energy_eV_per_atom": -0.796, "energy_above_hull_meV_per_atom": 76, "cohesive_energy_eV_per_atom": 2.87, "band_gap_eV": 1.93, "gap_is_direct": false, "least_direct_gap_eV": 2.05, "density_g_per_cm3": 5.05, "volume_Å3_per_atom": 37.93, "magnetic_order": "none", "formation_energy_with_spin_orbit_eV_per_atom": -0.743, "band_gap_with_spin_orbit_eV": 1.49, "least_direct_gap_with_spin_orbit_eV": 1.52, "dimensions_of_bonding": 2, "is_polar": false, "nearest_neighbours_Å": {"Sn–Br": 2.98, "Sn–I": 3.0, "Pb–Br": 3.02}, "neighbours": {"Pb": "6 Br (4 at 3.02 and 2 at 3.11 Å) [PbBr₆ octahedron]", "Sn": "4 Br (2 at 2.98 and 2 at 3.26 Å) and 2 I at 3.00 Å [SnBr₄I₂ octahedron, angles 84 to 93°]", "I": "2 Sn at 3.00 Å (93° apart)", "Br1": "2 Pb at 3.11 Å and 2 Sn at 3.26 Å", "Br2": "1 Sn at 2.98 Å and 2 Pb at 3.02 Å"}, "lowest_mixture_of_other_formulas": [{"formula": "PbBr2", "space_group": "Pnma", "share_of_atoms": 0.5, "formation_energy_eV_per_atom": -1.055, "structure_is_from": "the Materials Project"}, {"formula": "SnIBr", "space_group": "Pnma", "share_of_atoms": 0.5, "formation_energy_eV_per_atom": -0.689, "structure_is_from": "the Materials Project"}], "energy_above_that_mixture_meV_per_atom": 76}, "structure": {"cell": {"a": 4.358, "b": 16.832, "c": 12.41}, "sites": [["Pb", "4a", 0, 0, 0], ["Sn", "4c", 0, 0.3682, 0.25], ["I", "4c", 0, 0.7455, 0.25], ["Br", "4c", 0, 1.0123, 0.25], ["Br", "8f", 0, 0.3758, 0.0103]], "relaxed_in": "r²SCAN+rVV10", "before_relaxation": {"source": "a calculated one from the Alexandria database", "space_group": "Cmcm", "cell": {"a": 4.444, "b": 19.49, "c": 12.289}, "sites": [["Pb", "4a", 0, 0, 0], ["Sn", "4c", 0, 0.3697, 0.25], ["I", "4c", 0, 0.7628, 0.25], ["Br", "4c", 0, 0.9935, 0.25], ["Br", "8f", 0, 0.3916, 0.0042]]}}, "notes_on_the_results": {"notes": ["Through its 6 Br, Pb shares edges with 2 Pb and 4 Sn, and corners with 2 Pb (Pb–Br–Pb 172°). Through its 2 I and 4 Br, Sn shares edges with 4 Pb and 2 Sn.", "The strongest bonds, judged by their lengths, form layers, and the shortest contact between those is I–Br at 3.82 Å.", "The formation energy is relative to fcc Pb, grey Sn, solid I₂ and solid Br₂.", "No moments survive from a start with parallel spins.", "The band gap is indirect, from a point near k = (0.06, 1, 0) to the zone-boundary point k = (0.5, 0.5, 0). The least direct gap lies at the zone-boundary point k = (0, 1, 0). Here k is in the reciprocal axes of the conventional cell."]}, "run_times": {"relaxation_and_ground_state": ["The learned potential PET-MAD, first guess at the structure, which DFT may not use (12 atoms): 13 s on 4 vCPUs (Intel Xeon).", "r²SCAN+rVV10 single point, 2 runs (12 atoms, 20 k-points): 13 s and 25 s (spin-polarised) on 4 vCPUs (Intel Xeon).", "r²SCAN+rVV10 relaxation, 3 runs (12 atoms): from 9 s (96 k-points, 3 steps) to 16 s (20 k-points, 9 steps) on 16 vCPUs (Intel Xeon), summing to 36 s.", "r²SCAN+rVV10 single point with band energies, 2 runs (12 atoms, 24 k-points): 7 s (bands at 23 k-points) and 10 s (bands at 48 k-points) on 16 vCPUs (Intel Xeon).", "r²SCAN+rVV10 single point with band energies (12 atoms, 24 k-points, bands at 16 k-points): 23 s on 4 vCPUs (Intel Xeon).", "r²SCAN+rVV10+SOC single point with band energies, 2 runs (12 atoms, 20 k-points): 16 s (bands at 12 k-points) and 25 s (with a search for the band edges over many further k-points) on 16 vCPUs (Intel Xeon).", "Together these used 30 vCPU-minutes."]}}